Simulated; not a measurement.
{"formula": "ZrO2", "space_group": "Fm-3m", "property": "relaxed structure and ground state", "method": {"name": "rev-vdW-DF2", "program": "VASP 6.6.1", "in_general": "The crystal is relaxed with density functional theory in VASP, a plane-wave PAW code, using rev-vdW-DF2, a nonlocal van der Waals functional, with spin. DFT starts from a learned potential's guess (PET-MAD or PET-OMat) where that lies near the starting structure, and from the starting structure too where the guess goes far. A few collinear magnetic orders are tried wherever a moment survives, and the relaxation keeps the starting symmetry unless such an order lowers it. All this is at 0 K, for perfectly ordered crystals, without zero-point energy, spin–orbit coupling or a Hubbard U. VASP gives the energies, forces and stresses, and our own optimiser moves the atoms and the cell, with the stress corrected for the finite cutoff.", "caveats": ["Pure ZrO₂ is cubic only when very hot. Cubic crystals measured at room temperature usually hold Y or Ca, with O vacancies. This is the pure oxide."]}, "structure": {"cell": {"a": 5.095}, "sites": [["Zr", "4a", 0, 0, 0], ["O", "8c", 0.25, 0.25, 0.25]], "relaxed_in": "rev-vdW-DF2", "starting_structure": "a measured one from the Crystallography Open Database", "before_relaxation": {"space_group": "Fm-3m", "cell": {"a": 5.09}, "sites": [["Zr", "4a", 0, 0, 0], ["O", "8c", 0.25, 0.25, 0.25]]}}, "values": {"volume_Å3_per_atom": 11.02, "density_g_per_cm3": 6.19, "formation_energy_eV_per_atom": -3.583, "band_gap_eV": 3.34, "least_direct_gap_eV": 3.75, "magnetic_order": "none"}, "measured": ["Measured at an unlisted temperature: a = 5.090 Å (Katz, Journal of the American Ceramic Society 54, 531, 1971; COD 1521753). The relaxed volume is 0.3% larger."], "notes_on_the_results": {"notes": ["Relaxed ZrO₂: space group Fm-3m, 3 atoms in the primitive cell, 11.02 Å³ per atom, 6.19 g/cm³", "Neighbours: Zr has 8 O at 2.21 Å [ZrO₈ cube]. O has 4 Zr at 2.21 Å. The shortest Zr–Zr distance is 3.60 Å.", "Formation energy: −3.583 eV per atom, from hcp Zr (space group P6_3/mmc) and O₂ molecules.", "Magnetism: no moments survive from a start with parallel spins.", "Band gap (rev-vdW-DF2): 3.34 eV, indirect, from X to Γ. The least direct gap is 3.75 eV, at X."]}, "run_times": {"this_calculation": ["VASP, rev-vdW-DF2 single point, 2 runs (3 atoms): 18 s (8×8×8 k-mesh) and 19 s (5×5×5 k-mesh, spin-polarised, light settings) on 16 vCPUs (AMD EPYC).", "The learned potential PET-OMat, finite-difference Hessian to precondition DFT's relaxation (3 atoms): 9 s on 4 vCPUs (AMD EPYC).", "VASP, rev-vdW-DF2 relaxation (3 atoms, 5×5×5 k-mesh, 3 steps): 24 s on 16 vCPUs (Intel Xeon).", "VASP, rev-vdW-DF2 single point with band energies (3 atoms, 7×7×7 k-mesh, bands at 77 k-points): 28 s on 16 vCPUs (AMD EPYC).", "Together these used 24 vCPU-minutes."]}}